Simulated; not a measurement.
{"formula": "Sm2Te5", "space_group": "Cmcm", "property": "optical response and colour of a metal", "method": {"name": "r²SCAN+rVV10", "program": "our DFT code", "known_error": "In our tests on 21 metals, its reflectance near 633 nm missed the measured one by 4 percentage points in the median, but by 19 to 28 in copper, TiN and AuAl₂, and in an earlier test by 38 in VN."}, "notes": ["The spectrum is that of independent particles, without local fields or spin–orbit coupling. The free electrons' damping isn't calculated, but taken as 0.1 eV. The transitions between bands are smeared by 0.1 eV, and their lifetimes, which would smooth peaks and dips, are left out.", "The lowest plasmon is taken as the first energy at which ε₁ rises through zero with an ε₂ under 2, or under 5 if that zero is sharp. The strongest peak of energy loss can lie far higher.", "The remaining notes are on the crystal's structure and ground state.", "Sm is calculated as trivalent, with its 4f electrons held in the core, so their moment and levels are left out. Its PAW file is pslibrary's, regenerated with an added f projector that was set by agreement with VASP.", "The ground state's values with spin–orbit coupling are our DFT code's without it, plus the changes that VASP finds in r²SCAN, since our DFT code can't add it with our PAW files that hold 4f electrons in the core."], "values": {"unscreened_plasma_energy_of_free_electrons_eV": 5.59, "least_unscreened_plasma_energy_over_polarisations_eV": 0.12, "polarisation_of_plasmon_and_onset": "along a", "lowest_plasmon_eV": 2.24, "interband_onset_eV": null, "width_of_clear_window_above_plasmon_eV": 0.0, "reflectance_percent": {"450 nm": 35, "550 nm": 26, "633 nm": 53, "650 nm": 56}, "permittivity_at_633_nm": {"ε1": 0.66, "ε2": 3.2}, "dip_in_reflectance": {"wavelength_nm": 530, "reflectance_percent": 24}, "interband_ε2": {"0.5 eV": 25, "0.75 eV": 14, "1 eV": 6.6, "1.25 eV": 4.5, "1.5 eV": 3.5, "2 eV": 2.8, "3 eV": 7.9, "5 eV": 11}, "colour_CIELAB": {"L*": 64, "a*": 23, "b*": 0, "C*": 23}, "sunlight_absorbed_by_an_opaque_piece_percent": 46, "daylight_through_a_10_nm_film_percent": 59, "width_of_hyperbolic_range_eV": 1.74, "absorption_of_a_small_sphere_in_water_um2_per_um3": {"400 to 700 nm": 21, "700 to 1350 nm": 3.5}, "mean_interband_ε2_from_800_to_2500_nm": 10}, "structure": {"cell": {"a": 4.41, "b": 44.126, "c": 4.364}, "sites": [["Sm", "4c", 0, 0.0989, 0.25], ["Sm", "4c", 0, 0.3069, 0.25], ["Te", "4c", 0, 0.1733, 0.25], ["Te", "4c", 0, 0.3793, 0.25], ["Te", "4c", 0, 0.5426, 0.25], ["Te", "4c", 0, 0.7501, 0.25], ["Te", "4c", 0, 0.9576, 0.25]], "relaxed_in": "r²SCAN+rVV10", "starting_structure": "a calculated one from the Materials Project"}, "ground_state": {"method": "r²SCAN+rVV10", "program": "our DFT code", "energy_above_hull_meV_per_atom": 1, "magnetic_order_without_4f_moments": "none"}, "notes_on_the_results": {"notes": ["A reflectance is a flat surface's at normal incidence, and the colour is that of its mirror reflection in daylight. They and ε are means over polarisations. The film is free-standing, and the sunlight is AM1.5G. The sphere is far smaller than the wavelength, and a value for a range is a mean over photon energy. The dip is the lowest clear local minimum from 390 to 750 nm, and its place is only rough.", "The crystal is so anisotropic that the film is calculated from the whole tensor of ε, and not from its mean. The film's value is the daylight that passes through flat grains which are much wider than the wavelength, averaged over all their orientations, for unpolarised light that falls face on. A single crystal 10 nm thick would pass 54 to 66%, depending on its orientation. A film whose grains are far smaller than its thickness would pass 59%, by Bruggeman's effective medium. We haven't tested either model of the grains against a measured film, and grains of a size between them can give a value outside both.", "The free electrons' plasma energy is 5.59 eV (6.9 along a, 0.1 along b and 6.8 along c). The plasmon is given for light polarised along a, where the crystal conducts best. With the transitions between bands, the lowest plasmon lies at 2.24 eV, where that polarisation's ε₁ rises through zero and ε₂, with the free electrons' part, is 3.5. With such a loss a zero counts only if its width is under a fifth of its energy, and this one's width is 0.39 eV. By axis, the lowest plasmons are: 2.24 eV along a, none under 8 eV along b and 2.23 eV along c.", "Up to 8 eV, the mean ε₂ of the transitions between bands has local peaks of 27 at 0.6 eV and 13 at 4.2 eV. For light polarised along a, the ε₂ of the transitions between bands is already over 1 at 0.3 eV, the lowest energy that is looked at, so no onset is given. It is over 1 at the plasmon, so no clear window, in which it would stay under 1, opens there.", "At 633 nm, by axis, ε is −5.0 + 3.7i along a, 12 + 2.4i along b and −4.8 + 3.6i along c. Depending on the polarisation, it reflects 64% along a, 31% along b and 64% along c, a contrast of 33 points.", "Between 0.5 and 5 eV, a small sphere of it in water absorbs with its most prominent peak at 2.05 eV, where its cross-section for each volume is 43 μm² per μm³ and ε is −3.2 + 3.3i for the polarisation that absorbs most. The sphere's plasmon needs ε₁ near −3.5 and a small ε₂.", "From 0.3 eV, the lowest energy that is looked at, to 2.04 eV the crystal is hyperbolic: ε₁ is negative for one polarisation and positive for another, and in both larger in size than ε₂. The loss matters least at 1.04 eV, where ε is −42 + 12i along a, 11 + 1.4i along b and −41 + 13i along c. Its upper end is set by the negative ε₁, and just beyond it ε is −3.2 + 3.3i along c.", "Local fields would change ε most for light polarised perpendicular to its layers. The 4f electrons of Sm are held in the core, so every transition from or to them is missing."]}, "run_times": {"this_property": ["Our DFT code, r²SCAN+rVV10 single point with independent-particle optics (14 atoms, 130 k-points, 135 empty bands, k·p interpolation between the k-points): 36 min on 16 vCPUs (AMD EPYC)."]}}